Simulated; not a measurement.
{"formula": "PuCl4", "space_group": "Cmmm", "property": "refractive index and optical absorption", "method": {"name": "r²SCAN+rVV10 by independent particles, moved to HSE06's gap, without excitons, local fields, phonons or spin–orbit coupling", "program": "dft", "known_error": "We have no test on magnets, and in our tests on 54 other crystals with direct gaps over 1.2 eV, it missed the refractive index measured below the gap by 3% on average."}, "notes": ["Spin–orbit coupling, which is left out, splits a partly filled f shell, and may change the gap and this spectrum markedly.", "The onsets share the error of HSE06's gap. We have no test on such magnets, and in our tests on four magnetic dioxides of actinides HSE06 missed the measured gap by 0.3 eV on average.", "Coordinates of k are in the reciprocal axes of the conventional cell.", "The remaining notes are on the crystal's structure and ground state.", "A partly filled 5f shell has several states in r²SCAN, and a calculation can end in one that is up to 0.1 eV per atom above the lowest, with another gap and another ranking of the magnetic orders.", "r²SCAN puts the filled 5f levels of plutonium too high and the empty ones too low, so the real gap may be much wider than r²SCAN's, as it was by 1.5 to 2 eV in our tests of three dioxides.", "r²SCAN+rVV10 can choose the wrong magnetic order, or give one to a crystal that really has none."], "caution": "Some of these results are doubtful; see the notes after them.", "structure": {"cell": {"a": 8.68, "b": 7.87, "c": 4.172}, "sites": [["Pu", "2a", 0, 0, 0], ["Cl", "4g", 0.2877, 0, 0], ["Cl", "4j", 0, 0.2142, 0.5]], "relaxed_in": "r²SCAN+rVV10", "starting_structure": "a calculated one from the Open Quantum Materials Database"}, "values": {"refractive_index_at_long_wavelengths": 1.94, "electronic_permittivity": 3.78, "refractive_index_at_589_nm": 2.04, "refractive_index_at_589_nm_by_polarisation": {"along a": 2.24, "along b": 1.85, "along c": 2.02}, "birefringence_at_long_wavelengths": 0.294, "birefringence_at_589_nm": 0.384, "abbe_number": null, "onset_of_direct_absorption_at_1_per_μm_eV": 2.71, "onset_above_band_gap_eV": 0.25, "onset_of_direct_absorption_at_10_per_μm_eV": 2.8, "direct_absorption_at_589_nm_per_μm": 0, "efficiency_of_an_ideal_solar_cell_0.5_μm_thick_by_direct_absorption_percent": 8.0}, "ground_state": {"method": "r²SCAN+rVV10", "program": "dft", "energy_above_hull_meV_per_atom": 65, "magnetic_order": "ferromagnetic", "kind_of_order_is_decided_in_this_method": false}, "notes_on_the_results": {"notes": ["Every transition is moved up by 1.44 eV, which makes the least direct gap 2.65 eV, as in HSE06. The band gap in HSE06 is 2.46 eV, and without phonons nothing is absorbed between the two.", "The transition across r²SCAN+rVV10's least direct gap, at the zone-boundary point k = (0, 0, 0.5), is forbidden or nearly so: its Kane energy 2|p|²/m is under 0.01 eV. The first transition at that point whose mean Kane energy is 1 eV or more lies 2.02 eV higher.", "Some polarisation reaches 1 per μm at 2.68 eV, and at 2.78 eV all of them do, a spread of 0.09 eV. By axis, it is first reached at 2.68 eV along a, 2.78 eV along b and 2.75 eV along c.", "Up to 10 eV, the mean ε₂, smoothed by 0.1 eV, has 7 peaks, of which the lowest in energy and the most prominent are 1.0 at 2.9 eV, 1.4 at 3.5 eV, 2.9 at 5.2 eV and 3.0 at 8.7 eV.", "The mean index rises by 0.1345 from 656 to 486 nm, for an Abbe number of 7.8, which doesn't count, since the crystal absorbs at or near those wavelengths.", "Sunlight (AM1.5G) offers 6.7 mA/cm² above the band gap of 2.46 eV, of which a film 500 nm thick on a mirror, with no reflection at its front, absorbs 4.0 by direct transitions. With only the radiative loss of a perfect absorber with that gap, a film's efficiency would be 8.0%. That is as uncertain as the absorption near the edge.", "The shift exceeds the gap that it corrects, so the strength of the absorption near the edge is uncertain. Where that absorption is strong, the index is uncertain too, even at long wavelengths. In a magnet one shift for all transitions is crude, and those within an ion's own shell, which colour many such crystals, are missing. Local fields would lower the index and the absorption most for light polarised perpendicular to its chains. With Pu, spin–orbit coupling could lower the edge by anything from almost nothing to about 1.2 eV, and no value from this spectrum is corrected for that. If p, d or f levels of Pu form a band edge, spin–orbit coupling mixes them, which can brighten a weak or forbidden transition, though not one that parity forbids, and can shrink the spread between polarisations. r²SCAN+rVV10 misplaces the f levels of Pu, so the transitions from or to them are unreliable.", "The remaining notes are on the crystal's structure and ground state.", "The crystal lies 65 meV per atom above another structure of this formula, one built by analogy with a form of ThCl₄, in space group C2/c.", "The ground state's moments on plutonium are the spins alone, without the orbital moments that spin–orbit coupling brings. The real moments on plutonium, and their order, may be quite different, or they may vanish.", "The magnetic order is undecided, since the lowest states are too close to rank with confidence.", "The gap depends on the order: in r²SCAN+rVV10 and on the same k-points, another state, with opposed spins and no net moment, has a gap that is 0.13 eV wider."]}, "run_times": {"this_property": ["HSE06 single point with band energies, 2 runs (5 atoms, 54 k-points, bands at 4 k-points, spin-polarised): 56 to 98 s each on 16 vCPUs (Intel Xeon).", "PBEsol+U single point, 2 runs (5 atoms, 16 k-points, spin-polarised): 9 to 10 s each on 4 vCPUs (Intel Xeon).", "PBEsol+U search for the lowest filling of the orbitals (5 atoms, 16 k-points, spin-polarised, light settings): 18 s on 4 vCPUs (Intel Xeon).", "r²SCAN+rVV10 single point with independent-particle optics, 2 runs (5 atoms, 512 k-points, spin-polarised): 33 s (1 k-point for the optics, 21 empty bands) and 1.9 min (38 empty bands, k·p interpolation between the k-points) on 16 vCPUs (Intel Xeon).", "Together these used 83 vCPU-minutes."]}}